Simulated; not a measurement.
{"material": "Tl in Cu", "family": "solutes and stacking faults in copper", "design": {"metal": "Cu", "solute": "Tl"}, "subject": "A solute's effect on the intrinsic stacking fault of an fcc metal", "method": "The DFT code: r²SCAN with PAW at 420 eV and Gaussian smearing of 0.2 eV, extrapolated to none. Periodic stacks of six close-packed layers of four atoms, with and without an intrinsic fault, have their atoms relaxed in a fixed cell, on a mesh of 15×15×5 k-points, or 17×17×6 in Cu. A solute's volume comes from the stress in a cube of 108 atoms, which the learned potential PET-OMat relaxes first. It has 6×6×6 k-points, or 3×3×3 where a solute off centre leaves too little symmetry, which moved three solutes' volumes by 0.3 to 0.8 Å³. Solutes from Ti to Co, Nb to Ru and Ta to Os are given a starting spin. If PET-OMat finds that a rattle lowers any stack with the solute, all four start from its rattled minima. Those stacks, and the ones with spin in Ag or Au, have 11×11×4 k-points, or 13×13×5 in Cu. Those with Fe or Co have 9×9×3, which moved their unrelaxed slopes by under 0.2 mJ/m². They are also relaxed from four random fillings of that atom's d shell, and the lowest state counts.", "check_against_measurements": {"summary": "Six pure metals' faults were compared with the medians of electron microscopy's values (among them Cockayne 1971, Stobbs 1971, Jenkins 1972, Carter 1977, Mills 1989 and Balk 2001), and the ratio between two of them was about 30% off. Five solutes' slopes were 1.6 mJ/m² off for each at.%, against 2.7 for predicting no change: Sn in Ag (Ruff 1967), and in Cu, where ours were all steeper, Al (Carter 1977 and others), Mn (Phil. Mag. A 56, 161, 1987), Zn (Howie 1961) and Ge (J. Phys. Soc. Japan 18 Suppl. II, 118, 1963), the last two being single alloys of 8 to 10 at.% that we set against other studies' pure Cu. A sixth, Mg in Al (Kritzinger 1967), whose measured change is within its own error, was missed by 36. Those slopes took the pure metal as the zero. After tests in thicker stacks the third layer replaced it, and the same five are then 0.95 mJ/m² off, which is no fresh test. Differences between solutes were tested only within Cu, while nothing checks a solute in Au or the added volume.", "properties": {"slope of the stacking-fault energy": {"bar": "missed, with an error of 1.6 mJ/m² on five solutes in Cu and Ag, which is just at the bar and beats the 2.7 of predicting no change, though counting an imprecise measurement in Al would make both about 15, and the slope's zero has since been changed", "least_change_taken_as_resolved": "2.4 mJ/m² per at.%"}}}, "limits": "All is at 0 K. The solute takes the place of a metal atom and lies at random, so it doesn't gather at the fault, and whether it would dissolve or precipitate isn't tested. Each solute has six images of itself two bond lengths away in its layer, with their spins parallel. The third layer is the slope's zero, which leaves out whatever the solute does from afar, as by swelling the lattice. For six solutes in Cu, five of them picked since their third layer lay far from the pure metal's value, stacks of twelve layers gave slopes within 1.0 mJ/m² of these with their own farthest layer as the zero, and within 2.6 with the pure metal as the zero. All four slopes that were checked in Cu were 0.4 to 1.2 mJ/m² too negative, so the sign of a slope smaller than that is unsure. Lower states are sought only in the stacks with Fe or Co, from four other starts, which may miss one. Any other cell with spin starts from one state.", "values": [{"property": "volume that one dissolved atom adds", "value": 12.221, "unit": "Å³"}, {"property": "stacking-fault energy of the pure metal", "value": 51.074, "unit": "mJ/m²"}, {"property": "slope of the stacking-fault energy", "value": -4.928, "unit": "mJ/m² per at.%"}], "report": "Cu is fcc here, with a = 3.577 Å and a bulk modulus of 163 GPa.\nIn the grain, Tl (in place of one Cu, 12 neighbours at 2.64 Å and the next at 3.59) changes the volume by +12.22 Å³, or +107% of one Cu atom's. The learned potential PET-OMat relaxed that cell, and r²SCAN's forces on it were too small to ask for a further step.\nAt 0 K, the intrinsic stacking fault of pure Cu costs 51.1 mJ/m². With Tl as a quarter of the first, second or third layer from the fault, it costs 7.0, 35.7 or 52.1. In so thin a stack the solute's images can shift all three alike, so the third is taken as the zero. A random solution has the first two's differences from it on both sides of the fault, so each at.% changes the fault's energy by -4.93 mJ/m².", "cells": [{"cell": "clean grain", "dft_version": "0.2.0", "k_mesh": [6, 6, 6], "energy_eV": -716173.368090774, "stress_GPa": [[-0.0239, 0.0, -0.0], [0.0, -0.0239, -0.0], [-0.0, -0.0, -0.0239]], "total_site_moment_bohr_magnetons": 0.0, "start_made_by": "the ideal lattice", "start_angstrom": {"symbols": ["Cu", "Cu", "Cu", "Cu", "Cu", "Cu", "Cu", "Cu", "Cu", "Cu", "Cu", "Cu", "Cu", "Cu", "Cu", "Cu", "Cu", "Cu", "Cu", "Cu", "Cu", "Cu", "Cu", "Cu", "Cu", "Cu", "Cu", "Cu", "Cu", "Cu", "Cu", "Cu", "Cu", "Cu", "Cu", "Cu", "Cu", "Cu", "Cu", "Cu", "Cu", "Cu", "Cu", "Cu", "Cu", "Cu", "Cu", "Cu", "Cu", "Cu", "Cu", "Cu", "Cu", "Cu", "Cu", "Cu", "Cu", "Cu", "Cu", "Cu", "Cu", "Cu", "Cu", "Cu", "Cu", "Cu", "Cu", "Cu", "Cu", "Cu", "Cu", "Cu", "Cu", "Cu", "Cu", "Cu", "Cu", "Cu", "Cu", "Cu", "Cu", "Cu", "Cu", "Cu", "Cu", "Cu", "Cu", "Cu", "Cu", "Cu", "Cu", "Cu", "Cu", "Cu", "Cu", "Cu", "Cu", "Cu", "Cu", "Cu", "Cu", "Cu", "Cu", "Cu", "Cu", "Cu", "Cu", "Cu"], "cell": [[10.7304, 0.0, 0.0], [0.0, 10.7304, 0.0], [0.0, 0.0, 10.7304]], "positions": [[0.0, 0.0, 0.0], [0.0, 1.7884, 1.7884], [1.7884, 0.0, 1.7884], [1.7884, 1.7884, 0.0], [0.0, 0.0, 3.5768], [0.0, 1.7884, 5.3652], [1.7884, 0.0, 5.3652], [1.7884, 1.7884, 3.5768], [0.0, 0.0, 7.1536], [0.0, 1.7884, 8.942], [1.7884, 0.0, 8.942], [1.7884, 1.7884, 7.1536], [0.0, 3.5768, 0.0], [0.0, 5.3652, 1.7884], [1.7884, 3.5768, 1.7884], [1.7884, 5.3652, 0.0], [0.0, 3.5768, 3.5768], [0.0, 5.3652, 5.3652], [1.7884, 3.5768, 5.3652], [1.7884, 5.3652, 3.5768], [0.0, 3.5768, 7.1536], [0.0, 5.3652, 8.942], [1.7884, 3.5768, 8.942], [1.7884, 5.3652, 7.1536], [0.0, 7.1536, 0.0], [0.0, 8.942, 1.7884], [1.7884, 7.1536, 1.7884], [1.7884, 8.942, 0.0], [0.0, 7.1536, 3.5768], [0.0, 8.942, 5.3652], [1.7884, 7.1536, 5.3652], [1.7884, 8.942, 3.5768], [0.0, 7.1536, 7.1536], [0.0, 8.942, 8.942], [1.7884, 7.1536, 8.942], [1.7884, 8.942, 7.1536], [3.5768, 0.0, 0.0], [3.5768, 1.7884, 1.7884], [5.3652, 0.0, 1.7884], [5.3652, 1.7884, 0.0], [3.5768, 0.0, 3.5768], [3.5768, 1.7884, 5.3652], [5.3652, 0.0, 5.3652], [5.3652, 1.7884, 3.5768], [3.5768, 0.0, 7.1536], [3.5768, 1.7884, 8.942], [5.3652, 0.0, 8.942], [5.3652, 1.7884, 7.1536], [3.5768, 3.5768, 0.0], [3.5768, 5.3652, 1.7884], [5.3652, 3.5768, 1.7884], [5.3652, 5.3652, 0.0], [3.5768, 3.5768, 3.5768], [3.5768, 5.3652, 5.3652], [5.3652, 3.5768, 5.3652], [5.3652, 5.3652, 3.5768], [3.5768, 3.5768, 7.1536], [3.5768, 5.3652, 8.942], [5.3652, 3.5768, 8.942], [5.3652, 5.3652, 7.1536], [3.5768, 7.1536, 0.0], [3.5768, 8.942, 1.7884], [5.3652, 7.1536, 1.7884], [5.3652, 8.942, 0.0], [3.5768, 7.1536, 3.5768], [3.5768, 8.942, 5.3652], [5.3652, 7.1536, 5.3652], [5.3652, 8.942, 3.5768], [3.5768, 7.1536, 7.1536], [3.5768, 8.942, 8.942], [5.3652, 7.1536, 8.942], [5.3652, 8.942, 7.1536], [7.1536, 0.0, 0.0], [7.1536, 1.7884, 1.7884], [8.942, 0.0, 1.7884], [8.942, 1.7884, 0.0], [7.1536, 0.0, 3.5768], [7.1536, 1.7884, 5.3652], [8.942, 0.0, 5.3652], [8.942, 1.7884, 3.5768], [7.1536, 0.0, 7.1536], [7.1536, 1.7884, 8.942], [8.942, 0.0, 8.942], [8.942, 1.7884, 7.1536], [7.1536, 3.5768, 0.0], [7.1536, 5.3652, 1.7884], [8.942, 3.5768, 1.7884], [8.942, 5.3652, 0.0], [7.1536, 3.5768, 3.5768], [7.1536, 5.3652, 5.3652], [8.942, 3.5768, 5.3652], [8.942, 5.3652, 3.5768], [7.1536, 3.5768, 7.1536], [7.1536, 5.3652, 8.942], [8.942, 3.5768, 8.942], [8.942, 5.3652, 7.1536], [7.1536, 7.1536, 0.0], [7.1536, 8.942, 1.7884], [8.942, 7.1536, 1.7884], [8.942, 8.942, 0.0], [7.1536, 7.1536, 3.5768], [7.1536, 8.942, 5.3652], [8.942, 7.1536, 5.3652], [8.942, 8.942, 3.5768], [7.1536, 7.1536, 7.1536], [7.1536, 8.942, 8.942], [8.942, 7.1536, 8.942], [8.942, 8.942, 7.1536]]}, "relaxed_by_dft_angstrom": {"symbols": ["Cu", "Cu", "Cu", "Cu", "Cu", "Cu", "Cu", "Cu", "Cu", "Cu", "Cu", "Cu", "Cu", "Cu", "Cu", "Cu", "Cu", "Cu", "Cu", "Cu", "Cu", "Cu", "Cu", "Cu", "Cu", "Cu", "Cu", "Cu", "Cu", "Cu", "Cu", "Cu", "Cu", "Cu", "Cu", "Cu", "Cu", "Cu", "Cu", "Cu", "Cu", "Cu", "Cu", "Cu", "Cu", "Cu", "Cu", "Cu", "Cu", "Cu", "Cu", "Cu", "Cu", "Cu", "Cu", "Cu", "Cu", "Cu", "Cu", "Cu", "Cu", "Cu", "Cu", "Cu", "Cu", "Cu", "Cu", "Cu", "Cu", "Cu", "Cu", "Cu", "Cu", "Cu", "Cu", "Cu", "Cu", "Cu", "Cu", "Cu", "Cu", "Cu", "Cu", "Cu", "Cu", "Cu", "Cu", "Cu", "Cu", "Cu", "Cu", "Cu", "Cu", "Cu", "Cu", "Cu", "Cu", "Cu", "Cu", "Cu", "Cu", "Cu", "Cu", "Cu", "Cu", "Cu", "Cu", "Cu"], "cell": [[10.7304, 0.0, 0.0], [0.0, 10.7304, 0.0], [0.0, 0.0, 10.7304]], "positions": [[-0.0, -0.0, -0.0], [-0.0, 1.7884, 1.7884], [1.7884, -0.0, 1.7884], [1.7884, 1.7884, -0.0], [-0.0, -0.0, 3.5768], [-0.0, 1.7884, 5.3652], [1.7884, -0.0, 5.3652], [1.7884, 1.7884, 3.5768], [-0.0, -0.0, 7.1536], [-0.0, 1.7884, 8.942], [1.7884, -0.0, 8.942], [1.7884, 1.7884, 7.1536], [-0.0, 3.5768, -0.0], [-0.0, 5.3652, 1.7884], [1.7884, 3.5768, 1.7884], [1.7884, 5.3652, -0.0], [-0.0, 3.5768, 3.5768], [-0.0, 5.3652, 5.3652], [1.7884, 3.5768, 5.3652], [1.7884, 5.3652, 3.5768], [-0.0, 3.5768, 7.1536], [-0.0, 5.3652, 8.942], [1.7884, 3.5768, 8.942], [1.7884, 5.3652, 7.1536], [-0.0, 7.1536, -0.0], [-0.0, 8.942, 1.7884], [1.7884, 7.1536, 1.7884], [1.7884, 8.942, -0.0], [-0.0, 7.1536, 3.5768], [-0.0, 8.942, 5.3652], [1.7884, 7.1536, 5.3652], [1.7884, 8.942, 3.5768], [-0.0, 7.1536, 7.1536], [-0.0, 8.942, 8.942], [1.7884, 7.1536, 8.942], [1.7884, 8.942, 7.1536], [3.5768, -0.0, -0.0], [3.5768, 1.7884, 1.7884], [5.3652, -0.0, 1.7884], [5.3652, 1.7884, -0.0], [3.5768, -0.0, 3.5768], [3.5768, 1.7884, 5.3652], [5.3652, -0.0, 5.3652], [5.3652, 1.7884, 3.5768], [3.5768, -0.0, 7.1536], [3.5768, 1.7884, 8.942], [5.3652, -0.0, 8.942], [5.3652, 1.7884, 7.1536], [3.5768, 3.5768, -0.0], [3.5768, 5.3652, 1.7884], [5.3652, 3.5768, 1.7884], [5.3652, 5.3652, -0.0], [3.5768, 3.5768, 3.5768], [3.5768, 5.3652, 5.3652], [5.3652, 3.5768, 5.3652], [5.3652, 5.3652, 3.5768], [3.5768, 3.5768, 7.1536], [3.5768, 5.3652, 8.942], [5.3652, 3.5768, 8.942], [5.3652, 5.3652, 7.1536], [3.5768, 7.1536, -0.0], [3.5768, 8.942, 1.7884], [5.3652, 7.1536, 1.7884], [5.3652, 8.942, -0.0], [3.5768, 7.1536, 3.5768], [3.5768, 8.942, 5.3652], [5.3652, 7.1536, 5.3652], [5.3652, 8.942, 3.5768], [3.5768, 7.1536, 7.1536], [3.5768, 8.942, 8.942], [5.3652, 7.1536, 8.942], [5.3652, 8.942, 7.1536], [7.1536, -0.0, -0.0], [7.1536, 1.7884, 1.7884], [8.942, -0.0, 1.7884], [8.942, 1.7884, -0.0], [7.1536, -0.0, 3.5768], [7.1536, 1.7884, 5.3652], [8.942, -0.0, 5.3652], [8.942, 1.7884, 3.5768], [7.1536, -0.0, 7.1536], [7.1536, 1.7884, 8.942], [8.942, -0.0, 8.942], [8.942, 1.7884, 7.1536], [7.1536, 3.5768, -0.0], [7.1536, 5.3652, 1.7884], [8.942, 3.5768, 1.7884], [8.942, 5.3652, -0.0], [7.1536, 3.5768, 3.5768], [7.1536, 5.3652, 5.3652], [8.942, 3.5768, 5.3652], [8.942, 5.3652, 3.5768], [7.1536, 3.5768, 7.1536], [7.1536, 5.3652, 8.942], [8.942, 3.5768, 8.942], [8.942, 5.3652, 7.1536], [7.1536, 7.1536, -0.0], [7.1536, 8.942, 1.7884], [8.942, 7.1536, 1.7884], [8.942, 8.942, -0.0], [7.1536, 7.1536, 3.5768], [7.1536, 8.942, 5.3652], [8.942, 7.1536, 5.3652], [8.942, 8.942, 3.5768], [7.1536, 7.1536, 7.1536], [7.1536, 8.942, 8.942], [8.942, 7.1536, 8.942], [8.942, 8.942, 7.1536]]}}, {"cell": "grain with one Tl", "site": "in place of one Cu, 12 neighbours at 2.64 Å and the next at 3.59", "energy_from_the_grain_eV": 0.0, "k_mesh": [6, 6, 6], "energy_eV": -720999.2883729221, "stress_GPa": [[-1.6382, -0.0, -0.0], [-0.0, -1.6382, -0.0], [-0.0, -0.0, -1.6382]], "total_site_moment_bohr_magnetons": 0.0, "start_made_by": "relaxation in the learned potential PET-OMat", "start_angstrom": {"symbols": ["Tl", "Cu", "Cu", "Cu", "Cu", "Cu", "Cu", "Cu", "Cu", "Cu", "Cu", "Cu", "Cu", "Cu", "Cu", "Cu", "Cu", "Cu", "Cu", "Cu", "Cu", "Cu", "Cu", "Cu", "Cu", "Cu", "Cu", "Cu", "Cu", "Cu", "Cu", "Cu", "Cu", "Cu", "Cu", "Cu", "Cu", "Cu", "Cu", "Cu", "Cu", "Cu", "Cu", "Cu", "Cu", "Cu", "Cu", "Cu", "Cu", "Cu", "Cu", "Cu", "Cu", "Cu", "Cu", "Cu", "Cu", "Cu", "Cu", "Cu", "Cu", "Cu", "Cu", "Cu", "Cu", "Cu", "Cu", "Cu", "Cu", "Cu", "Cu", "Cu", "Cu", "Cu", "Cu", "Cu", "Cu", "Cu", "Cu", "Cu", "Cu", "Cu", "Cu", "Cu", "Cu", "Cu", "Cu", "Cu", "Cu", "Cu", "Cu", "Cu", "Cu", "Cu", "Cu", "Cu", "Cu", "Cu", "Cu", "Cu", "Cu", "Cu", "Cu", "Cu", "Cu", "Cu", "Cu", "Cu"], "cell": [[10.7304, 0.0, 0.0], [0.0, 10.7304, 0.0], [0.0, 0.0, 10.7304]], "positions": [[0.001142, 0.002503, 0.005775], [0.001142, 1.866956, 1.870228], [1.865594, 0.002503, 1.870228], [1.865594, 1.866956, 0.005775], [0.001142, 0.002503, 3.594712], [0.001142, 1.796195, 5.370975], [1.794834, 0.002503, 5.370975], [1.802494, 1.803856, 3.602141], [0.001142, 0.002503, 7.147238], [0.001142, 1.866956, 8.871722], [1.865594, 0.002503, 8.871722], [1.802494, 1.803856, 7.139809], [0.001142, 3.59144, 0.005775], [0.001142, 5.367703, 1.799467], [1.802494, 3.598869, 1.807128], [1.794834, 5.367703, 0.005775], [0.001142, 3.602645, 3.605917], [0.001142, 5.367703, 5.370975], [1.797214, 3.586971, 5.370975], [1.797214, 5.367703, 3.590244], [0.001142, 3.602645, 7.136033], [0.001142, 5.367703, 8.942483], [1.802494, 3.598869, 8.934822], [1.797214, 5.367703, 7.151707], [0.001142, 7.143966, 0.005775], [0.001142, 8.86845, 1.870228], [1.802494, 7.136537, 1.807128], [1.865594, 8.86845, 0.005775], [0.001142, 7.132761, 3.605917], [0.001142, 8.939211, 5.370975], [1.797214, 7.148435, 5.370975], [1.802494, 8.93155, 3.602141], [0.001142, 7.132761, 7.136033], [0.001142, 8.86845, 8.871722], [1.802494, 7.136537, 8.934822], [1.802494, 8.93155, 7.139809], [3.590079, 0.002503, 0.005775], [3.597508, 1.803856, 1.807128], [5.366342, 0.002503, 1.799467], [5.366342, 1.796195, 0.005775], [3.601283, 0.002503, 3.605917], [3.58561, 1.798576, 5.370975], [5.366342, 0.002503, 5.370975], [5.366342, 1.798576, 3.590244], [3.601283, 0.002503, 7.136033], [3.597508, 1.803856, 8.934822], [5.366342, 0.002503, 8.942483], [5.366342, 1.798576, 7.151707], [3.601283, 3.602645, 0.005775], [3.58561, 5.367703, 1.801848], [5.366342, 3.586971, 1.801848], [5.366342, 5.367703, 0.005775], [3.584865, 3.586227, 3.589499], [3.58336, 5.367703, 5.370975], [5.366342, 3.584722, 5.370975], [5.366342, 5.367703, 3.587994], [3.584865, 3.586227, 7.152452], [3.58561, 5.367703, 8.940102], [5.366342, 3.586971, 8.940102], [5.366342, 5.367703, 7.153956], [3.601283, 7.132761, 0.005775], [3.597508, 8.93155, 1.807128], [5.366342, 7.148435, 1.801848], [5.366342, 8.939211, 0.005775], [3.584865, 7.14918, 3.589499], [3.58561, 8.93683, 5.370975], [5.366342, 7.150684, 5.370975], [5.366342, 8.93683, 3.590244], [3.584865, 7.14918, 7.152452], [3.597508, 8.93155, 8.934822], [5.366342, 7.148435, 8.940102], [5.366342, 8.93683, 7.151707], [7.142604, 0.002503, 0.005775], [7.135175, 1.803856, 1.807128], [8.867089, 0.002503, 1.870228], [8.867089, 1.866956, 0.005775], [7.1314, 0.002503, 3.605917], [7.147073, 1.798576, 5.370975], [8.93785, 0.002503, 5.370975], [8.930189, 1.803856, 3.602141], [7.1314, 0.002503, 7.136033], [7.135175, 1.803856, 8.934822], [8.867089, 0.002503, 8.871722], [8.930189, 1.803856, 7.139809], [7.1314, 3.602645, 0.005775], [7.147073, 5.367703, 1.801848], [8.930189, 3.598869, 1.807128], [8.93785, 5.367703, 0.005775], [7.147818, 3.586227, 3.589499], [7.149323, 5.367703, 5.370975], [8.935469, 3.586971, 5.370975], [8.935469, 5.367703, 3.590244], [7.147818, 3.586227, 7.152452], [7.147073, 5.367703, 8.940102], [8.930189, 3.598869, 8.934822], [8.935469, 5.367703, 7.151707], [7.1314, 7.132761, 0.005775], [7.135175, 8.93155, 1.807128], [8.930189, 7.136537, 1.807128], [8.867089, 8.86845, 0.005775], [7.147818, 7.14918, 3.589499], [7.147073, 8.93683, 5.370975], [8.935469, 7.148435, 5.370975], [8.930189, 8.93155, 3.602141], [7.147818, 7.14918, 7.152452], [7.135175, 8.93155, 8.934822], [8.930189, 7.136537, 8.934822], [8.930189, 8.93155, 7.139809]]}, "relaxed_by_dft_angstrom": {"symbols": ["Tl", "Cu", "Cu", "Cu", "Cu", "Cu", "Cu", "Cu", "Cu", "Cu", "Cu", "Cu", "Cu", "Cu", "Cu", "Cu", "Cu", "Cu", "Cu", "Cu", "Cu", "Cu", "Cu", "Cu", "Cu", "Cu", "Cu", "Cu", "Cu", "Cu", "Cu", "Cu", "Cu", "Cu", "Cu", "Cu", "Cu", "Cu", "Cu", "Cu", "Cu", "Cu", "Cu", "Cu", "Cu", "Cu", "Cu", "Cu", "Cu", "Cu", "Cu", "Cu", "Cu", "Cu", "Cu", "Cu", "Cu", "Cu", "Cu", "Cu", "Cu", "Cu", "Cu", "Cu", "Cu", "Cu", "Cu", "Cu", "Cu", "Cu", "Cu", "Cu", "Cu", "Cu", "Cu", "Cu", "Cu", "Cu", "Cu", "Cu", "Cu", "Cu", "Cu", "Cu", "Cu", "Cu", "Cu", "Cu", "Cu", "Cu", "Cu", "Cu", "Cu", "Cu", "Cu", "Cu", "Cu", "Cu", "Cu", "Cu", "Cu", "Cu", "Cu", "Cu", "Cu", "Cu", "Cu", "Cu"], "cell": [[10.7304, 0.0, 0.0], [0.0, 10.7304, 0.0], [0.0, 0.0, 10.7304]], "positions": [[0.001142, 0.002503, 0.005775], [0.001142, 1.866956, 1.870228], [1.865595, 0.002503, 1.870228], [1.865595, 1.866956, 0.005775], [0.001142, 0.002503, 3.594712], [0.001142, 1.796195, 5.370975], [1.794834, 0.002503, 5.370975], [1.802495, 1.803856, 3.602141], [0.001142, 0.002503, 7.147238], [0.001142, 1.866956, 8.871722], [1.865595, 0.002503, 8.871722], [1.802495, 1.803856, 7.139809], [0.001142, 3.59144, 0.005775], [0.001142, 5.367703, 1.799467], [1.802495, 3.598869, 1.807128], [1.794834, 5.367703, 0.005775], [0.001142, 3.602645, 3.605917], [0.001142, 5.367703, 5.370975], [1.797215, 3.586971, 5.370975], [1.797215, 5.367703, 3.590243], [0.001142, 3.602645, 7.136033], [0.001142, 5.367703, 8.942483], [1.802495, 3.598869, 8.934822], [1.797215, 5.367703, 7.151707], [0.001142, 7.143966, 0.005775], [0.001142, 8.86845, 1.870228], [1.802495, 7.136537, 1.807128], [1.865595, 8.86845, 0.005775], [0.001142, 7.132761, 3.605917], [0.001142, 8.939211, 5.370975], [1.797215, 7.148435, 5.370975], [1.802495, 8.93155, 3.602141], [0.001142, 7.132761, 7.136033], [0.001142, 8.86845, 8.871722], [1.802495, 7.136537, 8.934822], [1.802495, 8.93155, 7.139809], [3.590079, 0.002503, 0.005775], [3.597508, 1.803856, 1.807128], [5.366342, 0.002503, 1.799467], [5.366342, 1.796195, 0.005775], [3.601284, 0.002503, 3.605917], [3.58561, 1.798576, 5.370975], [5.366342, 0.002503, 5.370975], [5.366342, 1.798576, 3.590243], [3.601284, 0.002503, 7.136033], [3.597508, 1.803856, 8.934822], [5.366342, 0.002503, 8.942483], [5.366342, 1.798576, 7.151707], [3.601284, 3.602645, 0.005775], [3.58561, 5.367703, 1.801848], [5.366342, 3.586971, 1.801848], [5.366342, 5.367703, 0.005775], [3.584865, 3.586227, 3.589499], [3.583361, 5.367703, 5.370975], [5.366342, 3.584722, 5.370975], [5.366342, 5.367703, 3.587994], [3.584865, 3.586227, 7.152452], [3.58561, 5.367703, 8.940102], [5.366342, 3.586971, 8.940102], [5.366342, 5.367703, 7.153956], [3.601284, 7.132761, 0.005775], [3.597508, 8.93155, 1.807128], [5.366342, 7.148435, 1.801848], [5.366342, 8.939211, 0.005775], [3.584865, 7.14918, 3.589499], [3.58561, 8.93683, 5.370975], [5.366342, 7.150684, 5.370975], [5.366342, 8.93683, 3.590243], [3.584865, 7.14918, 7.152452], [3.597508, 8.93155, 8.934822], [5.366342, 7.148435, 8.940102], [5.366342, 8.93683, 7.151707], [7.142605, 0.002503, 0.005775], [7.135176, 1.803856, 1.807128], [8.867089, 0.002503, 1.870228], [8.867089, 1.866956, 0.005775], [7.1314, 0.002503, 3.605917], [7.147073, 1.798576, 5.370975], [8.93785, 0.002503, 5.370975], [8.930189, 1.803856, 3.602141], [7.1314, 0.002503, 7.136033], [7.135176, 1.803856, 8.934822], [8.867089, 0.002503, 8.871722], [8.930189, 1.803856, 7.139809], [7.1314, 3.602645, 0.005775], [7.147073, 5.367703, 1.801848], [8.930189, 3.598869, 1.807128], [8.93785, 5.367703, 0.005775], [7.147818, 3.586227, 3.589499], [7.149323, 5.367703, 5.370975], [8.935469, 3.586971, 5.370975], [8.935469, 5.367703, 3.590243], [7.147818, 3.586227, 7.152452], [7.147073, 5.367703, 8.940102], [8.930189, 3.598869, 8.934822], [8.935469, 5.367703, 7.151707], [7.1314, 7.132761, 0.005775], [7.135176, 8.93155, 1.807128], [8.930189, 7.136537, 1.807128], [8.867089, 8.86845, 0.005775], [7.147818, 7.14918, 3.589499], [7.147073, 8.93683, 5.370975], [8.935469, 7.148435, 5.370975], [8.930189, 8.93155, 3.602141], [7.147818, 7.14918, 7.152452], [7.135176, 8.93155, 8.934822], [8.930189, 7.136537, 8.934822], [8.930189, 8.93155, 7.139809]]}}, {"cell": "close-packed stack, pure, with no fault", "dft_version": "0.2.0", "k_mesh": [17, 17, 6], "energy_eV": -159149.63501118048, "stress_GPa": [[0.0188, -0.0, 0.0], [-0.0, 0.0188, -0.0], [0.0, -0.0, -0.026]], "total_site_moment_bohr_magnetons": 0.0, "start_made_by": "the ideal lattice", "start_angstrom": {"symbols": ["Cu", "Cu", "Cu", "Cu", "Cu", "Cu", "Cu", "Cu", "Cu", "Cu", "Cu", "Cu", "Cu", "Cu", "Cu", "Cu", "Cu", "Cu", "Cu", "Cu", "Cu", "Cu", "Cu", "Cu"], "cell": [[5.058642, -0.0, 0.0], [2.529321, 4.380912, 0.0], [0.0, -0.0, 12.391091]], "positions": [[0.0, 0.0, 0.0], [1.26466, 2.190456, 0.0], [2.529321, -0.0, 0.0], [3.793981, 2.190456, 0.0], [1.26466, 0.730152, 2.065182], [2.529321, 2.920608, 2.065182], [3.793981, 0.730152, 2.065182], [5.058642, 2.920608, 2.065182], [2.529321, 1.460304, 4.130364], [3.793981, 3.65076, 4.130364], [5.058642, 1.460304, 4.130364], [6.323302, 3.65076, 4.130364], [3.793981, 2.190456, 6.195546], [2.529321, -0.0, 6.195546], [1.26466, 2.190456, 6.195546], [0.0, -0.0, 6.195546], [5.058642, 2.920608, 8.260728], [3.793981, 0.730152, 8.260728], [2.529321, 2.920608, 8.260728], [1.26466, 0.730152, 8.260728], [6.323302, 3.65076, 10.32591], [5.058642, 1.460304, 10.32591], [3.793981, 3.65076, 10.32591], [2.529321, 1.460304, 10.32591]]}, "relaxed_by_dft_angstrom": {"symbols": ["Cu", "Cu", "Cu", "Cu", "Cu", "Cu", "Cu", "Cu", "Cu", "Cu", "Cu", "Cu", "Cu", "Cu", "Cu", "Cu", "Cu", "Cu", "Cu", "Cu", "Cu", "Cu", "Cu", "Cu"], "cell": [[5.058642, 0.0, 0.0], [2.529321, 4.380912, 0.0], [0.0, 0.0, 12.391091]], "positions": [[-0.0, -0.0, 0.0], [1.26466, 2.190456, 0.0], [2.529321, -0.0, 0.0], [3.793981, 2.190456, 0.0], [1.26466, 0.730152, 2.065182], [2.529321, 2.920608, 2.065182], [3.793981, 0.730152, 2.065182], [5.058642, 2.920608, 2.065182], [2.529321, 1.460304, 4.130364], [3.793981, 3.65076, 4.130364], [5.058642, 1.460304, 4.130364], [6.323302, 3.65076, 4.130364], [3.793981, 2.190456, 6.195546], [2.529321, -0.0, 6.195546], [1.26466, 2.190456, 6.195546], [-0.0, -0.0, 6.195546], [5.058642, 2.920608, 8.260728], [3.793981, 0.730152, 8.260728], [2.529321, 2.920608, 8.260728], [1.26466, 0.730152, 8.260728], [6.323302, 3.65076, 10.32591], [5.058642, 1.460304, 10.32591], [3.793981, 3.65076, 10.32591], [2.529321, 1.460304, 10.32591]]}}, {"cell": "close-packed stack, pure, with a fault", "dft_version": "0.2.0", "k_mesh": [17, 17, 6], "energy_eV": -159149.56436518327, "stress_GPa": [[0.0863, -0.001, 0.0045], [-0.001, 0.0851, -0.0026], [0.0045, -0.0026, -0.3107]], "total_site_moment_bohr_magnetons": 0.0, "start_made_by": "the ideal lattice", "start_angstrom": {"symbols": ["Cu", "Cu", "Cu", "Cu", "Cu", "Cu", "Cu", "Cu", "Cu", "Cu", "Cu", "Cu", "Cu", "Cu", "Cu", "Cu", "Cu", "Cu", "Cu", "Cu", "Cu", "Cu", "Cu", "Cu"], "cell": [[5.058642, -0.0, 0.0], [2.529321, 4.380912, 0.0], [-1.26466, 0.730152, 12.391091]], "positions": [[0.0, 0.0, 0.0], [1.26466, 2.190456, 0.0], [2.529321, -0.0, 0.0], [3.793981, 2.190456, 0.0], [1.26466, 0.730152, 2.065182], [2.529321, 2.920608, 2.065182], [3.793981, 0.730152, 2.065182], [5.058642, 2.920608, 2.065182], [2.529321, 1.460304, 4.130364], [3.793981, 3.65076, 4.130364], [5.058642, 1.460304, 4.130364], [6.323302, 3.65076, 4.130364], [3.793981, 2.190456, 6.195546], [5.058642, 4.380912, 6.195546], [1.26466, 2.190456, 6.195546], [2.529321, 4.380912, 6.195546], [5.058642, 2.920608, 8.260728], [3.793981, 0.730152, 8.260728], [2.529321, 2.920608, 8.260728], [1.26466, 0.730152, 8.260728], [1.26466, 3.65076, 10.32591], [0.0, 1.460304, 10.32591], [3.793981, 3.65076, 10.32591], [2.529321, 1.460304, 10.32591]]}, "relaxed_by_dft_angstrom": {"symbols": ["Cu", "Cu", "Cu", "Cu", "Cu", "Cu", "Cu", "Cu", "Cu", "Cu", "Cu", "Cu", "Cu", "Cu", "Cu", "Cu", "Cu", "Cu", "Cu", "Cu", "Cu", "Cu", "Cu", "Cu"], "cell": [[5.058642, 0.0, 0.0], [2.529321, 4.380912, 0.0], [-1.26466, 0.730152, 12.391091]], "positions": [[2.9e-05, -1.7e-05, 0.003569], [1.264689, 2.190439, 0.003569], [2.52935, -1.7e-05, 0.003569], [3.79401, 2.190439, 0.003569], [1.264682, 0.730139, 2.069665], [2.529342, 2.920595, 2.069665], [3.794003, 0.730139, 2.069665], [5.058663, 2.920595, 2.069665], [2.52933, 1.460299, 4.131481], [3.793991, 3.650755, 4.131481], [5.058651, 1.460299, 4.131481], [6.323312, 3.650755, 4.131481], [3.793972, 2.190461, 6.194429], [5.058632, 4.380917, 6.194429], [1.264651, 2.190461, 6.194429], [2.529311, 4.380917, 6.194429], [5.05862, 2.920621, 8.256245], [3.79396, 0.730165, 8.256245], [2.529299, 2.920621, 8.256245], [1.264639, 0.730165, 8.256245], [1.264631, 3.650777, 10.322341], [-2.9e-05, 1.460321, 10.322341], [3.793952, 3.650777, 10.322341], [2.529292, 1.460321, 10.322341]]}}, {"cell": "close-packed stack, one Tl, with no fault", "k_mesh": [17, 17, 6], "energy_eV": -163975.50378747447, "stress_GPa": [[-0.2348, 0.0, -0.0], [0.0, -0.2348, 0.0], [-0.0, 0.0, -0.025]], "total_site_moment_bohr_magnetons": 0.0, "start_made_by": "the ideal lattice", "start_angstrom": {"symbols": ["Tl", "Cu", "Cu", "Cu", "Cu", "Cu", "Cu", "Cu", "Cu", "Cu", "Cu", "Cu", "Cu", "Cu", "Cu", "Cu", "Cu", "Cu", "Cu", "Cu", "Cu", "Cu", "Cu", "Cu"], "cell": [[5.132181, -0.0, 0.0], [2.566091, 4.444599, 0.0], [0.0, 0.0, 12.571225]], "positions": [[0.0, 0.0, 0.0], [1.283045, 2.2223, 0.0], [2.566091, -0.0, 0.0], [3.849136, 2.2223, 0.0], [1.283045, 0.740767, 2.095204], [2.566091, 2.963066, 2.095204], [3.849136, 0.740767, 2.095204], [5.132181, 2.963066, 2.095204], [2.566091, 1.481533, 4.190408], [3.849136, 3.703833, 4.190408], [5.132181, 1.481533, 4.190408], [6.415226, 3.703833, 4.190408], [3.849136, 2.2223, 6.285612], [2.566091, 0.0, 6.285612], [1.283045, 2.2223, 6.285612], [-0.0, 0.0, 6.285612], [5.132181, 2.963066, 8.380817], [3.849136, 0.740767, 8.380817], [2.566091, 2.963066, 8.380817], [1.283045, 0.740767, 8.380817], [6.415226, 3.703833, 10.476021], [5.132181, 1.481533, 10.476021], [3.849136, 3.703833, 10.476021], [2.566091, 1.481533, 10.476021]]}, "relaxed_by_dft_angstrom": {"symbols": ["Tl", "Cu", "Cu", "Cu", "Cu", "Cu", "Cu", "Cu", "Cu", "Cu", "Cu", "Cu", "Cu", "Cu", "Cu", "Cu", "Cu", "Cu", "Cu", "Cu", "Cu", "Cu", "Cu", "Cu"], "cell": [[5.132181, 0.0, 0.0], [2.566091, 4.444599, 0.0], [0.0, 0.0, 12.571225]], "positions": [[-0.0, 0.0, -0.0], [1.283045, 2.2223, -0.0], [2.56609, 0.0, -0.0], [3.849136, 2.2223, -0.0], [1.31578, 0.759666, 2.219867], [2.566091, 2.925267, 2.219867], [3.816401, 0.759666, 2.219867], [5.132181, 2.963066, 2.134104], [2.566091, 1.481533, 4.263137], [3.853486, 3.701321, 4.23139], [5.132181, 1.486556, 4.23139], [6.410876, 3.701321, 4.23139], [3.849136, 2.2223, 6.285612], [2.56609, 0.0, 6.285612], [1.283045, 2.2223, 6.285612], [-0.0, 0.0, 6.285612], [5.132181, 2.963066, 8.308088], [3.844785, 0.743278, 8.339835], [2.566091, 2.958043, 8.339835], [1.287396, 0.743278, 8.339835], [6.382492, 3.684933, 10.351358], [5.132181, 1.519332, 10.351358], [3.881871, 3.684933, 10.351358], [2.566091, 1.481533, 10.437121]]}}, {"cell": "close-packed stack, one Tl in layer 1 from a fault", "k_mesh": [17, 17, 6], "energy_eV": -163975.49384030013, "stress_GPa": [[-0.1148, -0.0018, -0.0113], [-0.0018, -0.1169, 0.0065], [-0.0113, 0.0065, -0.1265]], "total_site_moment_bohr_magnetons": 0.0, "start_made_by": "the ideal lattice", "start_angstrom": {"symbols": ["Tl", "Cu", "Cu", "Cu", "Cu", "Cu", "Cu", "Cu", "Cu", "Cu", "Cu", "Cu", "Cu", "Cu", "Cu", "Cu", "Cu", "Cu", "Cu", "Cu", "Cu", "Cu", "Cu", "Cu"], "cell": [[5.132181, -0.0, 0.0], [2.566091, 4.444599, 0.0], [-1.283045, 0.740767, 12.571225]], "positions": [[0.0, 0.0, 0.0], [1.283045, 2.2223, 0.0], [2.566091, -0.0, 0.0], [3.849136, 2.2223, 0.0], [1.283045, 0.740767, 2.095204], [2.566091, 2.963066, 2.095204], [3.849136, 0.740767, 2.095204], [5.132181, 2.963066, 2.095204], [2.566091, 1.481533, 4.190408], [3.849136, 3.703833, 4.190408], [5.132181, 1.481533, 4.190408], [6.415226, 3.703833, 4.190408], [3.849136, 2.2223, 6.285612], [5.132181, 4.444599, 6.285612], [1.283045, 2.2223, 6.285612], [2.566091, 4.444599, 6.285612], [5.132181, 2.963066, 8.380817], [3.849136, 0.740767, 8.380817], [2.566091, 2.963066, 8.380817], [1.283045, 0.740767, 8.380817], [1.283045, 3.703833, 10.476021], [0.0, 1.481533, 10.476021], [3.849136, 3.703833, 10.476021], [2.566091, 1.481533, 10.476021]]}, "relaxed_by_dft_angstrom": {"symbols": ["Tl", "Cu", "Cu", "Cu", "Cu", "Cu", "Cu", "Cu", "Cu", "Cu", "Cu", "Cu", "Cu", "Cu", "Cu", "Cu", "Cu", "Cu", "Cu", "Cu", "Cu", "Cu", "Cu", "Cu"], "cell": [[5.132181, 0.0, 0.0], [2.566091, 4.444599, 0.0], [-1.283045, 0.740767, 12.571225]], "positions": [[-0.000299, 0.000172, 0.001292], [1.290981, 2.217718, 0.002279], [2.565958, 0.009485, 0.003369], [3.840855, 2.217671, 0.003369], [1.316166, 0.760271, 2.222193], [2.56576, 2.92463, 2.222193], [3.816088, 0.759847, 2.223424], [5.132276, 2.963011, 2.132658], [2.565468, 1.481893, 4.267727], [3.85463, 3.700661, 4.229325], [5.132659, 1.488084, 4.231077], [6.409792, 3.700143, 4.231077], [3.852299, 2.223913, 6.286835], [5.132366, 4.441053, 6.286835], [1.27996, 2.224081, 6.291135], [2.566003, 4.44465, 6.27665], [5.124284, 2.967626, 8.331574], [3.849862, 0.740348, 8.33012], [2.573731, 2.968291, 8.327005], [1.282341, 0.731538, 8.327005], [1.283743, 3.668151, 10.350586], [0.03125, 1.498771, 10.350586], [3.848937, 3.703948, 10.434493], [2.535426, 1.499238, 10.34944]]}}, {"cell": "close-packed stack, one Tl in layer 2 from a fault", "k_mesh": [17, 17, 6], "energy_eV": -163975.4529538466, "stress_GPa": [[-0.1657, 0.0012, -0.009], [0.0012, -0.1643, 0.0052], [-0.009, 0.0052, -0.191]], "total_site_moment_bohr_magnetons": 0.0, "start_made_by": "the ideal lattice", "start_angstrom": {"symbols": ["Cu", "Cu", "Cu", "Cu", "Tl", "Cu", "Cu", "Cu", "Cu", "Cu", "Cu", "Cu", "Cu", "Cu", "Cu", "Cu", "Cu", "Cu", "Cu", "Cu", "Cu", "Cu", "Cu", "Cu"], "cell": [[5.132181, -0.0, 0.0], [2.566091, 4.444599, 0.0], [-1.283045, 0.740767, 12.571225]], "positions": [[0.0, 0.0, 0.0], [1.283045, 2.2223, 0.0], [2.566091, -0.0, 0.0], [3.849136, 2.2223, 0.0], [1.283045, 0.740767, 2.095204], [2.566091, 2.963066, 2.095204], [3.849136, 0.740767, 2.095204], [5.132181, 2.963066, 2.095204], [2.566091, 1.481533, 4.190408], [3.849136, 3.703833, 4.190408], [5.132181, 1.481533, 4.190408], [6.415226, 3.703833, 4.190408], [3.849136, 2.2223, 6.285612], [5.132181, 4.444599, 6.285612], [1.283045, 2.2223, 6.285612], [2.566091, 4.444599, 6.285612], [5.132181, 2.963066, 8.380817], [3.849136, 0.740767, 8.380817], [2.566091, 2.963066, 8.380817], [1.283045, 0.740767, 8.380817], [1.283045, 3.703833, 10.476021], [0.0, 1.481533, 10.476021], [3.849136, 3.703833, 10.476021], [2.566091, 1.481533, 10.476021]]}, "relaxed_by_dft_angstrom": {"symbols": ["Cu", "Cu", "Cu", "Cu", "Tl", "Cu", "Cu", "Cu", "Cu", "Cu", "Cu", "Cu", "Cu", "Cu", "Cu", "Cu", "Cu", "Cu", "Cu", "Cu", "Cu", "Cu", "Cu", "Cu"], "cell": [[5.132181, 0.0, 0.0], [2.566091, 4.444599, 0.0], [-1.283045, 0.740767, 12.571225]], "positions": [[-0.032093, -0.017946, -0.119312], [1.28254, 2.259065, -0.119312], [2.597781, -0.018297, -0.119821], [3.849129, 2.222304, -0.03949], [1.283191, 0.740683, 2.097224], [2.566574, 2.962787, 2.098459], [3.849212, 0.741414, 2.098466], [5.131658, 2.962676, 2.098466], [2.599288, 1.500726, 4.315121], [3.849114, 3.665487, 4.315121], [5.098976, 1.500704, 4.314845], [6.415132, 3.703887, 4.228445], [3.849497, 2.222092, 6.360181], [5.137208, 4.441697, 6.325163], [1.28275, 2.227908, 6.324075], [2.561086, 4.442051, 6.324075], [5.135381, 2.96451, 8.381223], [3.849485, 0.737275, 8.381223], [2.563003, 2.964849, 8.376983], [1.28281, 0.740903, 8.371696], [1.290654, 3.69944, 10.426939], [0.000572, 1.481204, 10.427628], [3.841915, 3.700145, 10.422426], [2.565674, 1.489631, 10.422426]]}}, {"cell": "close-packed stack, one Tl in layer 3 from a fault", "k_mesh": [17, 17, 6], "energy_eV": -163975.4295463717, "stress_GPa": [[-0.175, 0.0024, -0.009], [0.0024, -0.1722, 0.0052], [-0.009, 0.0052, -0.278]], "total_site_moment_bohr_magnetons": 0.0, "start_made_by": "the ideal lattice", "start_angstrom": {"symbols": ["Cu", "Cu", "Cu", "Cu", "Cu", "Cu", "Cu", "Cu", "Tl", "Cu", "Cu", "Cu", "Cu", "Cu", "Cu", "Cu", "Cu", "Cu", "Cu", "Cu", "Cu", "Cu", "Cu", "Cu"], "cell": [[5.132181, -0.0, 0.0], [2.566091, 4.444599, 0.0], [-1.283045, 0.740767, 12.571225]], "positions": [[0.0, 0.0, 0.0], [1.283045, 2.2223, 0.0], [2.566091, -0.0, 0.0], [3.849136, 2.2223, 0.0], [1.283045, 0.740767, 2.095204], [2.566091, 2.963066, 2.095204], [3.849136, 0.740767, 2.095204], [5.132181, 2.963066, 2.095204], [2.566091, 1.481533, 4.190408], [3.849136, 3.703833, 4.190408], [5.132181, 1.481533, 4.190408], [6.415226, 3.703833, 4.190408], [3.849136, 2.2223, 6.285612], [5.132181, 4.444599, 6.285612], [1.283045, 2.2223, 6.285612], [2.566091, 4.444599, 6.285612], [5.132181, 2.963066, 8.380817], [3.849136, 0.740767, 8.380817], [2.566091, 2.963066, 8.380817], [1.283045, 0.740767, 8.380817], [1.283045, 3.703833, 10.476021], [0.0, 1.481533, 10.476021], [3.849136, 3.703833, 10.476021], [2.566091, 1.481533, 10.476021]]}, "relaxed_by_dft_angstrom": {"symbols": ["Cu", "Cu", "Cu", "Cu", "Cu", "Cu", "Cu", "Cu", "Tl", "Cu", "Cu", "Cu", "Cu", "Cu", "Cu", "Cu", "Cu", "Cu", "Cu", "Cu", "Cu", "Cu", "Cu", "Cu"], "cell": [[5.132181, 0.0, 0.0], [2.566091, 4.444599, 0.0], [-1.283045, 0.740767, 12.571225]], "positions": [[-0.000935, 0.00054, -0.071498], [1.27943, 2.224387, -0.036984], [2.566884, -0.003837, -0.036187], [3.852855, 2.223531, -0.036187], [1.249785, 0.721752, 1.97548], [2.565928, 3.001377, 1.97548], [3.882303, 0.721617, 1.976323], [5.132286, 2.963006, 2.060521], [2.565775, 1.481715, 4.191828], [3.848869, 3.703987, 4.189911], [5.131956, 1.481672, 4.190632], [6.414994, 3.703958, 4.190632], [3.882313, 2.241712, 6.408388], [5.131958, 4.406161, 6.408388], [1.249776, 2.241508, 6.40879], [2.566029, 4.444635, 6.322348], [5.131657, 2.963369, 8.452751], [3.85414, 0.737877, 8.416066], [2.566503, 2.968955, 8.416746], [1.278152, 0.737465, 8.416746], [1.286271, 3.702468, 10.473561], [0.002795, 1.479423, 10.473561], [3.846739, 3.705217, 10.479589], [2.564073, 1.482699, 10.465362]]}}], "run_times": ["r²SCAN equation of state in the DFT code (1 atoms): 16 s on 16 vCPUs (Intel Xeon).", "vibrations with the learned potential PET-OMat (108 atoms): 66 s on 16 vCPUs (Intel Xeon).", "search for sites, and vibrations, with the learned potential PET-OMat (108 atoms): 83 s on 16 vCPUs (Intel Xeon).", "r²SCAN relaxation, 4 runs (24 to 108 atoms): 39 to 136 s each on 16 vCPUs (AMD EPYC).", "r²SCAN relaxation, 4 runs (24 atoms): 69 to 615 s each on 60 vCPUs (AMD EPYC).", "search for states of lower symmetry with the learned potential PET-OMat (24 atoms): 16 s on 16 vCPUs (AMD EPYC)."]}